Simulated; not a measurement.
{"formula": "YVCo2Sb2", "space_group": "Pmn2_1", "property": "refractive index and optical absorption", "method": {"name": "r²SCAN by independent particles, moved to HSE06's gap, without excitons, local fields, phonons or spin–orbit coupling", "program": "dft", "known_error": "In our tests on 54 crystals with direct gaps over 1.2 eV, it missed the refractive index measured below the gap by 3% on average, while Abbe numbers were about a quarter too high, and absorption near the edge was often only half the measured."}, "notes": ["If p, d or f levels of Sb form a band edge, spin–orbit coupling mixes them, which can brighten a weak or forbidden transition, though not one that parity forbids.", "The onsets share the error of HSE06's gap. In our tests on eight compounds of Cr, Fe, Co or Ni without moments, HSE06's gap was always wider than the measured one, by 0.5 to 2.3 eV, about as much as it lay above plain r²SCAN's.", "The remaining notes are on the crystal's structure and ground state.", "r²SCAN puts the magnetic metals Cr, Fe and Co too low in energy beside many of their compounds, so one that has been made can seem unstable, most of all where that element is among its competing phases."], "caution": "The crystal's structure or ground state is in some doubt; see the notes after the results.", "structure": {"cell": {"a": 4.255, "b": 8.574, "c": 6.067}, "sites": [["Y", "2a", 0, 0.1205, 0], ["V", "2a", 0, 0.6178, 0.0255], ["Co", "2a", 0, 0.3943, 0.275], ["Co", "2a", 0, 0.8294, 0.2239], ["Sb", "2a", 0, 0.1454, 0.4991], ["Sb", "2a", 0, 0.6165, 0.5311]], "relaxed_in": "r²SCAN", "starting_structure": "a calculated one from the Open Quantum Materials Database"}, "values": {"refractive_index_at_long_wavelengths": 4.33, "electronic_permittivity": 18.8, "refractive_index_at_589_nm": 5.9, "refractive_index_at_589_nm_by_polarisation": {"along a": 5.62, "along b": 6.3, "along c": 5.8}, "birefringence_at_long_wavelengths": 0.18, "birefringence_at_589_nm": 0.681, "abbe_number": null, "onset_of_direct_absorption_at_1_per_μm_eV": 1.43, "onset_above_band_gap_eV": 0.15, "onset_of_direct_absorption_at_10_per_μm_eV": 1.7, "direct_absorption_at_589_nm_per_μm": 60, "efficiency_of_an_ideal_solar_cell_0.5_μm_thick_by_direct_absorption_percent": 28.9}, "ground_state": {"method": "r²SCAN", "program": "dft", "energy_above_hull_meV_per_atom": 118, "magnetic_order": "none"}, "notes_on_the_results": {"notes": ["Every transition is moved up by 0.39 eV, which makes the least direct gap 1.34 eV, as in HSE06. The band gap in HSE06 is 1.28 eV, and without phonons nothing is absorbed between the two.", "The transition across r²SCAN's least direct gap, at Γ, is weak: its Kane energy 2|p|²/m is 0.03 eV, as a mean over polarisations (0.10 along a, 0.00 along b and 0.00 along c). The first transition at that point whose mean Kane energy is 1 eV or more lies 0.98 eV higher.", "The polarisations' onsets lie close together: their spread, from where one reaches 1 per μm to where all do, is 0.03 eV.", "Up to 8 eV, the mean ε₂, smoothed by 0.1 eV, has a peak of 31 at 2.2 eV.", "Light of 589 nm lies above the direct gap, so the index there is the real part of a complex one, which we haven't tested and which can change fast with the wavelength. The mean index doesn't rise from 656 nm to 486, where it is 6.38 and 4.18, so it has no Abbe number.", "Sunlight (AM1.5G) offers 36.4 mA/cm² above the band gap of 1.28 eV, of which a film 500 nm thick on a mirror, with no reflection at its front, absorbs 32.0 by direct transitions. With only the radiative loss of a perfect absorber with that gap, a film's efficiency would be 28.9%.", "The remaining notes are on the crystal's structure and ground state.", "Without spin–orbit coupling, a narrow gap in r²SCAN of a compound of Sb, Te, Hg or Tl can be too wide as well as too narrow."]}, "run_times": {"this_property": ["HSE06 single point with band energies (12 atoms, 108 k-points, bands at 8 k-points): 51 s on 16 vCPUs (AMD EPYC).", "r²SCAN single point with independent-particle optics (12 atoms, 140 k-points, 70-point k-mesh for the optics, 172 bands, k·p interpolation between the k-points): 2.4 min on 4 vCPUs (Intel Xeon).", "r²SCAN single point with independent-particle optics (12 atoms, 140 k-points, 1 k-point for the optics, 57 empty bands): 81 s on 4 vCPUs (Intel Xeon).", "Together these used 29 vCPU-minutes."]}}